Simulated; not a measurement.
{"formula": "HfZr2Pt9", "space_group": "P4/mmm", "property": "relaxed structure and formation energy", "method": {"name": "r²SCAN", "program": "our DFT code", "known_error": "On alloys and other crystals with few anions or none in our tests, it missed measured formation enthalpies by 0.05 eV per atom and volumes by 1.5% on average. Its competing phases and elements may have used any of our builds. Put on one zero, their energies agreed within 0.13 meV per atom in nine of ten, but about one magnetic run in fifty ended in another state."}, "notes": ["A learned potential took the relaxation's first steps, and DFT finished it. No distortion of lower symmetry was looked for, except any that an order of spins or orbitals brings, so the crystal may be unstable against one.", "The values with spin–orbit coupling rest on a further run, with no atom moved. All the others leave it out. In our tests on six compounds, our DFT code and VASP differed by 0.01 eV per atom on average in the coupling's effect on the formation energy.", "The hull is built from a list of measured and predicted phases of these elements, in the same method. Most of those were relaxed by a learned potential and then loosely by DFT, which in a few left the potential's cell as it was.", "In our tests the cohesive energies of 22 transition metals missed by 0.4 eV per atom on average, and a compound carries its elements' errors in proportion.", "The states at the Fermi level are averaged over about 0.1 eV.", "A label such as Pt1 counts that element's sites, in the structure's order.", "The formation energy is relative to hcp Hf, ω-Zr (lower in r²SCAN than its usual form) and fcc Pt.", "Our list of phases has no other structure of this formula, so none was compared."], "values": {"formation_energy_eV_per_atom": -1.118, "energy_above_hull_meV_per_atom": 11, "cohesive_energy_eV_per_atom": 6.86, "band_gap_eV": 0.0, "states_at_fermi_level_per_eV_per_atom": 0.08, "unenhanced_sommerfeld_coefficient_mJ_per_K2_per_mol_of_atoms": 0.18, "density_g_per_cm3": 18.07, "volume_Å3_per_atom": 16.21, "magnetic_order": "none", "formation_energy_with_spin_orbit_eV_per_atom": -1.09, "band_gap_with_spin_orbit_eV": 0.0, "states_at_fermi_level_with_spin_orbit_per_eV_per_atom": 0.06, "dimensions_of_bonding": 3, "is_polar": false, "nearest_neighbours_Å": {"Hf–Pt": 2.83, "Pt–Pt": 2.83, "Zr–Pt": 2.84}, "neighbours": {"Hf": "12 Pt (8 at 2.83 and 4 at 2.84 Å) [cuboctahedron]", "Zr": "12 Pt (8 at 2.84 and 4 at 2.85 Å) [cuboctahedron]", "Pt1": "8 Pt at 2.83 Å and 4 Hf at 2.84 Å [cuboctahedron]", "Pt2": "8 Pt (4 at 2.84 and 4 at 2.85 Å) and 4 Zr at 2.84 Å [cuboctahedron]", "Pt3": "4 Zr at 2.84 Å and 8 Pt (4 at 2.84 and 4 at 2.85 Å) [cuboctahedron]", "Pt4": "2 Hf at 2.83 Å, 8 Pt (2 at 2.83 and 6 at 2.84 Å) and 2 Zr at 2.85 Å [cuboctahedron]"}, "lowest_mixture_of_other_formulas": [{"formula": "ZrPt3", "space_group": "P6_3/mmc", "share_of_atoms": 0.667, "formation_energy_eV_per_atom": -1.119, "structure_is_from": "the Materials Project"}, {"formula": "HfPt3", "space_group": "P6_3/mmc", "share_of_atoms": 0.333, "formation_energy_eV_per_atom": -1.15, "structure_is_from": "the Materials Project"}], "energy_above_that_mixture_meV_per_atom": 11}, "structure": {"cell": {"a": 4.017, "c": 12.051}, "sites": [["Hf", "1a", 0, 0, 0], ["Zr", "2g", 0, 0, 0.3331], ["Pt", "1c", 0.5, 0.5, 0], ["Pt", "2e", 0, 0.5, 0.5], ["Pt", "2h", 0.5, 0.5, 0.3328], ["Pt", "4i", 0, 0.5, 0.1657]], "relaxed_in": "r²SCAN", "before_relaxation": {"source": "a calculated one from the Alexandria database", "space_group": "P4/mmm", "cell": {"a": 4.046, "c": 12.138}, "sites": [["Hf", "1a", 0, 0, 0], ["Zr", "2g", 0, 0, 0.333], ["Pt", "1c", 0.5, 0.5, 0], ["Pt", "2e", 0, 0.5, 0.5], ["Pt", "2h", 0.5, 0.5, 0.3327], ["Pt", "4i", 0, 0.5, 0.1653]]}}, "notes_on_the_results": {"notes": ["No lower state came from starting with parallel spins.", "Its electrons could fill whole bands, but these overlap the next by at least 1.08 eV."]}, "run_times": {"relaxation_and_ground_state": ["The learned potential PET-MAD, first guess at the structure, which DFT may not use (12 atoms): 9 s on 4 vCPUs (AMD EPYC).", "Our DFT code, r²SCAN single point, 5 runs (12 atoms): from 11 s (144 k-points, light settings) to 25 s (432 k-points) on 4 vCPUs (AMD EPYC), summing to 81 s.", "Our DFT code, r²SCAN relaxation (12 atoms, 243 k-points, 4 steps): 9 s on 16 vCPUs (AMD EPYC).", "Our DFT code, r²SCAN single point with band energies (12 atoms, 256 k-points, bands at 115 k-points): 11 s on 16 vCPUs (Intel Xeon).", "Our DFT code, r²SCAN single point with density of states (12 atoms, 147 k-points, 1,176-point k-mesh for the density of states): 11 s on 16 vCPUs (AMD EPYC).", "Our DFT code, r²SCAN+SOC single point with density of states (12 atoms, 147 k-points, 1,176-point k-mesh for the density of states): 43 s on 16 vCPUs (AMD EPYC).", "Together these used 26 vCPU-minutes."]}}